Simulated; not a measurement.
{"formula": "Sr2P2S6", "space_group": "P2_1/c", "property": "point defect", "of": {"defect": "S vacancy", "site": ["S", "4e", 0.3602, 0.5037, 0.2589]}, "method": {"name": "HSE06 supercell at one k-point, with the atoms held where r²SCAN left them after a search in PBEsol, and corrected for its size", "program": "VASP 6.6.1, with our DFT code for the band gap and the permittivities, and pydefect 0.10.1 for the correction", "known_error": "Seven anion vacancies' levels were 0.5 eV from measured ones on average."}, "notes": ["The remaining notes are on the crystal's structure and ground state.", "The gap in r²SCAN is typically 20 to 30% too narrow, by our tests."], "caution": "Some of these results are doubtful; see the notes after them.", "structure": {"cell": {"a": 6.717, "b": 7.632, "c": 11.436, "beta": 124.27}, "sites": [["Sr", "4e", 0.2092, 0.1132, 0.2493], ["P", "4e", 0.1285, 0.6071, 0.0655], ["S", "4e", 0.0894, 0.2025, 0.9415], ["S", "4e", 0.2794, 0.688, 0.9633], ["S", "4e", 0.3602, 0.5037, 0.2589]], "relaxed_in": "r²SCAN", "starting_structure": "a calculated one from the Materials Project"}, "values": {"host_band_gap_eV": 4.27, "stable_charges": null, "transition_levels": [{"charges": "+2/+1", "above_valence_band_eV": 0.31, "below_conduction_band_eV": 3.96}, {"charges": "+1/0", "above_valence_band_eV": 0.7, "below_conduction_band_eV": 3.58}, {"charges": "0/-2", "above_valence_band_eV": null, "below_conduction_band_eV": null}]}, "ground_state": {"method": "r²SCAN", "program": "our DFT code", "energy_above_hull_meV_per_atom": 0, "magnetic_order": "none"}, "notes_on_the_results": {"notes": ["Charges from +2 to −2 were calculated, in a supercell of 60 atoms whose images lie 10.2 Å apart. There, at one mean-value k-point, away from Γ, VASP relaxed eleven defect structures with PBEsol, and then, with r²SCAN, the best at each charge that the defect held. A relaxation stops, often at its first step in the second functional, once it is predicted to gain under 4 meV more in the first or 8 meV in the second, and that gain is counted. One that runs out of steps may have up to 50 meV left. The size correction (after Kumagai and Oba) uses a static permittivity of 7.9 to 8.9 by axis. Of three sites it is on the one that is lowest at a charge of 0, by 0.11 and 0.20 eV in PBEsol. Its other charges were started only there, and on another site its levels may differ.", "VASP then ran HSE06 on five of the defect's structures and on the perfect cell, with the atoms held. Those are the states that were stable in r²SCAN or might become so, and the hybrid hasn't tested any other charge. The valence-band top is the perfect cell's highest level, moved by r²SCAN's step from its k-point to the true top, and the gap of 4.3 eV is HSE06's by our DFT code.", "The study in r²SCAN has these doubts. At a charge of −2, but for the move of the conduction-band bottom to HSE06's, electrons are bound hardly more deeply than in the perfect crystal, if at all, and may lie on the host. So that charge isn't counted. A separate search, for the crystal's doping limits, found this defect lower, with a formation energy at the valence-band top of −0.69 eV at a charge of +2, 7.59 eV at −2, 11.99 eV at −3 and 15.80 eV at −4, though perhaps on another site. So a stable charge or a level may be missing or wrong here. Whether a charge more negative than 0 is stable isn't known, since that turns on an energy that this method can't give. The hybrid ran only on its structures, so a level beside a charge of −2 isn't settled here either.", "As the Fermi level rises through the gap, the defect's charge seems to go from +2 to +1, then 0, then −2. (+2/+1) lies 0.31 eV above the valence-band top and 3.96 eV below the conduction-band bottom. (+1/0) lies 0.70 eV above the valence-band top and 3.58 eV below the conduction-band bottom. (0/−2) isn't settled, and came out 3.89 eV above the valence-band top and 0.39 eV below the conduction-band bottom. It takes more than one electron at once, but there the charge −1 lies 0.09 eV higher, so near that a negative U isn't shown.", "Counting from the valence-band top, the study from r²SCAN's energies, in the same gap, has (+2/+1) at 0.32 eV; (+1/0) at 0.80 eV; (0/−2) at 3.88 eV. Not all of that study's levels are settled.", "At a charge of 0, its nearest P (at first 2.02 Å away) moves about 0.25 Å inwards. At a charge of +1, with one unpaired electron and 78% of the atoms' spin on one P and two S, its nearest P (at first 2.02 Å away) moves about 0.05 Å outwards. At a charge of −2, its nearest P (at first 2.02 Å away) moves about 0.7 Å inwards. At a charge of +2, its nearest P (at first 2.02 Å away) moves about 0.55 Å outwards.", "In the study in r²SCAN, the last hole at a charge of +2 is bound hardly more deeply, if at all, than one that traps itself in the perfect crystal, which gains perhaps 0.19 eV with its self-interaction avoided. So it may belong or pass to the host, and that charge may not be stable. HSE06 often makes so wide a gap too narrow, by a few tenths of an eV or, in the widest, by over 2 eV, so levels may lie further from one edge or both than is given, and one just inside the true gap may be missed."]}, "run_times": {"this_property": ["Our DFT code, r²SCAN single point (20 atoms, 24 k-points): 18 s on 4 vCPUs (Intel Xeon Platinum 8259CL).", "Our DFT code, HSE06 single point with band energies (20 atoms, 12 k-points, bands at 1 k-point): 78 s on 16 vCPUs (AMD EPYC).", "Our DFT code, r²SCAN single point with band energies (20 atoms, 36 k-points, bands at 4 k-points): 17 s on 4 vCPUs (AMD EPYC).", "Our DFT code, r²SCAN DFPT Γ-point phonons, permittivity and Born charges with their ground state (20 atoms, 24 k-points, further k-points of its own for the field's response): 48 s on 16 vCPUs (AMD EPYC).", "pydefect, finite-size charge corrections, 16 runs: 2 to 3 s each on 4 vCPUs, summing to 36 s.", "Its runs, timed or not, include those on the perfect crystal, and the semilocal search for the defect's structures."]}}